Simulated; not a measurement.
{"formula": "Bi3(TeO6)(BO3)", "space_group": "P6_3", "property": "doping limits", "method": {"name": "r²SCAN supercells of the charged native defects, at one k-point, corrected for their size, and set against HSE06's band edges", "program": "VASP 6.6.1, with our DFT code for the band edges and the permittivity, and pydefect 0.10.1 for the correction", "known_error": "Where two crystals' limits differed by 0.75 eV or more, the one with the lower value had reached the higher measured carrier density in 26 of 26 p-type pairs, mostly against three oxides, and 36 of 47 n-type ones, and in wide gaps the limits can be too hopeful by 0.7 eV or more."}, "notes": ["A limit is the Fermi level at which the first of these native defects costs nothing, and says nothing of whether a dopant dissolves or is shallow.", "The remaining notes are on the crystal's structure and ground state.", "With spin–orbit coupling a gap in r²SCAN is usually too narrow, so it needn't be nearer the real one than the gap without."], "caution": "Some of these results are doubtful; see the notes after them.", "structure": {"cell": {"a": 8.798, "c": 5.87}, "sites": [["Bi", "6c", 0.0491, 0.3466, 0], ["B", "2a", 0, 0, 0.1851], ["Te", "2b", "1/3", "2/3", 0.5275], ["O", "6c", 0.079, 0.1799, 0.6798], ["O", "6c", 0.1249, 0.5842, 0.7161], ["O", "6c", 0.2141, 0.7538, 0.3395]], "relaxed_in": "r²SCAN", "starting_structure": "a measured one from the Crystallography Open Database"}, "values": {"host_band_gap_eV": 4.03, "p_type_limit_above_valence_band_eV": null, "n_type_limit_below_conduction_band_eV": 1.15, "growth_for_these_limits": "the best for each doping"}, "ground_state": {"method": "r²SCAN", "program": "our DFT code", "energy_above_hull_meV_per_atom": 0, "magnetic_order": "none"}, "notes_on_the_results": {"notes": ["The limits are from vacancies of Bi, B, Te and O; the vacancies of whole BO₃ and TeO₆ ions; interstitial Bi, B, Te and O; the antisites O on B, O on Bi, O on Te, B on O, Bi on O, Te on O, Te on B, Te on Bi, B on Te and Bi on Te. Net charges are in brackets, with any spin. With its electrons paired, each is taken at its usual charges, or, if it has none, at growing charges of both signs, up to one that is too great for it, and beyond 4 only as far as its ions' full charges lead. Unpaired electrons are tried where one of those states has a level for them. A listed state needn't be the defect's stable one anywhere in the gap, and at a high charge may include carriers that the host traps beside it. No molecular ion was calculated as an interstitial. The supercell has 84 atoms, and its images lie 10.6 Å apart. There, at one mean-value k-point, away from Γ, VASP relaxed 211 defect structures with PBEsol, and then, with r²SCAN, each defect's best at each charge that it held. A relaxation stops, often at its first step in the second functional, once it is predicted to gain under 4 meV more in the first or 8 meV in the second, and that gain is counted. One that runs out of steps may have up to 50 meV left. The size correction (after Kumagai and Oba) uses a static permittivity of 18 to 44 by axis.", "Aligned by the mean electrostatic potential, HSE06's valence-band top lies 0.51 eV below r²SCAN's, and its conduction-band bottom 0.21 eV above r²SCAN's, whose gap is 3.31 eV with the supercell's settings. These values leave out spin–orbit coupling, which narrows the ground state's gap by 0.45 eV. The chemical potentials are bounded by the crystal's competing phases, calculated in our DFT code with r²SCAN at 0 K, and by O₂ at 1000 K and 1 bar, with free energies from CODATA and the NIST-JANAF tables. Any lower form of its own formula is ignored.", "p-type limit: not settled, since the atoms didn't settle around one form of Te on O (6+), which might pin first. The structures that did settle put it at 0.90 eV or more, counted from the valence-band top into the gap. With the Fermi level at that value, the O vacancy (2+) and the TeO₆ vacancy (6+) cost nothing. This is with chemical potentials, counted from the elements at 0 K, of −1.88 eV for Bi, −4.86 eV for B, −1.35 eV for Te and −1.10 eV for O, in equilibrium with O₂ gas at 1000 K and 1 bar and solid BiB₃O₆ from the Materials Project.", "In that growth, with the Fermi level at the valence-band top, the formation energies, in the order in which the donors would pin it, are −1.79 eV for the O vacancy (2+), −5.37 eV for the TeO₆ vacancy (6+), −2.64 eV for the BO₃ vacancy (3+), −0.80 eV for Te on Bi (+), −3.45 eV for B on O (5+), −3.03 eV for the TeO₆ vacancy (5+, spin 1/2), −2.98 eV for Bi on O (5+), −1.77 eV for interstitial B (3+), −2.17 eV for interstitial Te (4+), −3.16 eV for Te on O (6+), −1.48 eV for interstitial Bi (3+), −1.90 eV for B on O (4+, spin 1/2), −1.42 eV for Te on Bi (3+), −2.68 eV for interstitial Te (6+), −2.17 eV for interstitial Te (5+, spin 1/2), −1.55 eV for interstitial Bi (4+, spin 1/2), −1.31 eV for Bi on O (4+, spin 1/2), −1.60 eV for Te on O (5+, spin 1/2), −1.49 eV for interstitial Bi (5+), −0.93 eV for Te on O (4+), −0.21 eV for the BO₃ vacancy (2+, spin 1/2), −0.22 eV for Te on B (3+), 0.00 eV for Bi on O (3+), 0.30 eV for interstitial Te (3+, spin 1/2), 0.11 eV for the O vacancy (+, spin 1/2), 0.35 eV for interstitial B (2+, spin 1/2), 0.85 eV for Te on O (3+, spin 1/2), 2.09 eV for B on O (3+), 1.51 eV for interstitial Bi (2+, spin 1/2), 0.93 eV for Te on B (+), 2.36 eV for Te on O (2+), 2.43 eV for Bi on O (2+, spin 1/2), 3.79 eV for O on B (3+), 7.81 eV for O on Te (4+), 6.00 eV for O on Bi (3+, spin 1), 4.00 eV for O on B (2+, spin 1/2), 5.01 eV for B on O (2+, spin 1/2), 7.92 eV for O on Te (3+, spin 1/2), 8.55 eV for O on Te (2+, spin 1), 4.35 eV for O on B (+), 4.52 eV for Bi on O (+), 4.60 eV for Te on O (+, spin 1/2), 6.50 eV for B on O (+), 7.54 eV for O on Bi (+) and 9.26 eV for O on Te (+, spin 1/2). Where a defect costs more at a greater charge, by these energies it never takes that charge with the Fermi level in the gap. For a lower form of B on O (+), a lower form of B on O (3+) and a lower form of Bi on O (3+) there is only a rough estimate from PBEsol, by which each would pin the Fermi level later. Around the O vacancy (2+), its nearest Te (at first 1.93 Å away) moves about 0.25 Å outwards, and its nearest Bi (at first 2.23 Å away) moves about 0.3 Å outwards.", "n-type limit: 1.15 eV, counted from the conduction-band bottom into the gap. With the Fermi level there, the B vacancy (3−) and B on Te (3−) cost nothing. This is in the growth that favours n-type doping most, with chemical potentials, counted from the elements at 0 K, of −1.12 eV for Bi, −4.36 eV for B, −0.29 eV for Te and −1.53 eV for O, in equilibrium with solid Bi₂O₂(TeO₃) from the Materials Project and solid Bi₂O(TeO₃)₂ from the Materials Project.", "In that growth, with the Fermi level at the conduction-band bottom, the formation energies, in the order in which the acceptors would pin it, are −3.44 eV for the B vacancy (3−), −3.44 eV for B on Te (3−), −5.63 eV for the Te vacancy (6−), −2.59 eV for the Bi vacancy (3−), −1.64 eV for interstitial O (2−), −2.19 eV for Bi on Te (3−), −1.94 eV for interstitial O (3−, spin 1/2), −3.11 eV for the Te vacancy (5−, spin 1/2), −4.89 eV for O on Te (8−), −3.35 eV for O on Te (6−), −0.81 eV for Bi on Te (2−, spin 1/2), −1.67 eV for O on Te (5−, spin 1/2), −0.66 eV for the B vacancy (2−, spin 1/2), −0.65 eV for Te on O (4−), 0.14 eV for B on Te (2−, spin 1/2), 0.36 eV for O on Bi (3−), 0.71 eV for O on Bi (4−, spin 1/2), 0.42 eV for the Bi vacancy (2−, spin 1/2), 0.84 eV for Te on O (3−, spin 1/2), 0.38 eV for Bi on Te (−), 2.07 eV for Bi on O (4−, spin 1/2), 0.79 eV for interstitial O (−, spin 1/2), 2.39 eV for O on B (3−), 2.90 eV for Bi on O (3−), 2.96 eV for O on Te (3−, spin 1/2), 2.03 eV for Te on O (2−), 2.34 eV for O on Bi (2−, spin 1/2), 5.28 eV for B on O (3−), 4.25 eV for Bi on O (2−, spin 1/2), 5.63 eV for O on Te (2−), 6.33 eV for B on O (2−, spin 1/2), 3.65 eV for Te on O (−, spin 1/2), 4.66 eV for Bi on O (−), 4.85 eV for O on Bi (−), 8.04 eV for B on O (−) and 9.33 eV for O on Te (−, spin 1/2). Where a defect costs more at a greater charge, by these energies it never takes that charge with the Fermi level in the gap. For O on B (−), O on B (5−), O on Bi (5−) and O on Te (4−) there is only a rough estimate from PBEsol, by which each would pin the Fermi level later. Around the B vacancy (3−), its 3 nearest O (at first 1.37 Å away) move about 0.3 Å outwards.", "HSE06 often falls short in a gap this wide. DD-RSH-CAM, a hybrid whose exact exchange follows the crystal's screening in r²SCAN, puts the band edges 4.8 eV apart, by our DFT code and without spin–orbit coupling. In oxides that is often 0.5 eV or more too wide. With its edges in place of HSE06's, the same defects would give an n-type limit of 1.40 eV. In our tests on four oxides and nitrides, published n-type limits lay within about 0.2 eV of DD-RSH-CAM's, and three p-type ones between the two hybrids'.", "O on Bi (2+), Te on O (8+), Te on O (7+), Te on B (2+) and Te on Bi (2+) are left out, since each doesn't hold that charge here, and takes electrons from the valence band or from distant atoms. O on B (2−), O on B (4−) and O on Te (7−) are left out, since each doesn't hold that charge here, and gives electrons to the conduction band or to distant atoms. Whether a defect holds a charge was tested only in PBEsol or r²SCAN, so a state that is left out might be held with the Fermi level between r²SCAN's band edge and HSE06's. One of the runs for O on Bi (5−) gave no usable energy, so a cheaper form may have been missed. A hole or an electron in a wide orbital that is made of a band's own states is taken to move with that band's edge from r²SCAN to HSE06. The formation energies above include that change, which is 1.01 eV for O on Bi (+), 0.51 eV for O on Bi (3+, spin 1), 0.51 eV for O on Te (−, spin 1/2) and 0.51 eV for B on Te (2−, spin 1/2).", "The remaining notes are on the crystal's structure and ground state.", "Without spin–orbit coupling, a wide gap in r²SCAN of an oxide of Bi is typically within about 10% of the measured edge of absorption."]}, "run_times": {"this_property": ["Our DFT code, HSE06 single point with band energies (28 atoms, 36 k-points, bands at 4 k-points): 3.6 min on 16 vCPUs (AMD EPYC).", "Our DFT code, r²SCAN single point with band energies (28 atoms, 80 k-points, bands at 4 k-points): 34 s on 4 vCPUs (AMD EPYC).", "Our DFT code, r²SCAN DFPT Γ-point phonons, permittivity and Born charges with their ground state (28 atoms, 36 k-points, further k-points of its own for the field's response): 1.8 min on 16 vCPUs (AMD EPYC).", "pydefect, finite-size charge corrections, 298 runs: 2 to 5 s each on 4 vCPUs, summing to 14 min.", "Our DFT code, r²SCAN DFPT permittivity and Born charges with their ground state (28 atoms, 36 k-points, further k-points of its own for the field's response): 35 s on 16 vCPUs (AMD EPYC).", "Our DFT code, RPA@r²SCAN dielectric matrix at one q-point with its ground state (28 atoms, 2 k-points, 1,642 empty bands, 150 eV screening cutoff): 49 s on 16 vCPUs (AMD EPYC).", "Our DFT code, DD-RSH-CAM single point (28 atoms, 36 k-points): 94 s on 16 vCPUs (AMD EPYC).", "Our DFT code, DD-RSH-CAM's screened stand-in single point with band energies (28 atoms, 36 k-points, bands at 4 k-points): 5.0 min on 16 vCPUs (AMD EPYC).", "Its runs, timed or not, include those on the perfect crystal, and any on an element, but not those behind its hull of competing phases."]}}